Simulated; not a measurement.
{"formula": "V4Co5Sb5", "space_group": "I-4", "property": "phonon spectrum", "method": {"name": "harmonic phonons by finite displacements in r²SCAN", "program": "The DFT code for the forces and phonopy 4.13 for the interpolation, with our own scripts for the force constants and sums", "known_error": "In our tests of r²SCAN on insulators without moments, the highest optical frequency at Γ, without any longitudinal shift, was typically 1.3% from the measured one (91 crystals) and the entropy at 298 K 1.2% (62), with nine in ten within about 6 and 4%, but one soft polar mode was 30% too low."}, "notes": ["The force constants are from frozen waves at 4 distinct wavevectors, on a superlattice that is at least 11 Å across.", "The LO–TO splitting is from Born charges and ε∞ found by perturbation theory with r²SCAN.", "The optical frequencies at Γ are without the shift of the longitudinal modes.", "The sums over the modes are given whether or not the crystal survives to each temperature, and leave out anharmonicity and thermal expansion.", "An instability between the calculated wavevectors could be missed, as could a weak one to a uniform strain.", "The Debye temperature is that of a Debye spectrum with the same mean frequency, and can lie far from the usual one, which rests on the sound waves.", "The dispersion's lines are in the reciprocal axes of the conventional cell, and run from Γ up to the wave that doubles the primitive cell. A point with * is interpolated, which is least sure for the lowest branches, and can make a real mode imaginary. At ζ = 0 the longitudinal modes have their shift for that direction.", "Wavevectors q are in the reciprocal axes of the conventional cell. After ≡ comes the shortest equivalent one.", "The values leave out spin–orbit coupling."], "caution": "The crystal's structure or ground state is in some doubt; see the notes after the results.", "structure": {"cell": {"a": 9.026, "c": 5.747}, "sites": [["V", "8g", 0.0972, 0.2005, 0.2585], ["Co", "2a", 0, 0, 0], ["Co", "8g", 0.1072, 0.7149, 0.473], ["Sb", "2c", 0, 0.5, 0.25], ["Sb", "8g", 0.0885, 0.2169, 0.7608]], "relaxed_in": "r²SCAN", "starting_structure": "a calculated one from the Open Quantum Materials Database"}, "values": {"has_imaginary_modes": false, "highest_frequency_cm-1": 346, "optical_frequencies_at_gamma_cm-1": [103, 111, 111, 115, 116, 127, 133, 138, 138, 151, 154, 154, 207, 215, 215, 221, 224, 227, 238, 238, 247, 247, 250, 250, 260, 266, 266, 269, 278, 284, 285, 285, 290, 290, 290, 308, 317, 317, 317], "highest_longitudinal_frequency_at_gamma_cm-1": 346, "frequencies_at_zone_boundary_cm-1": {"q = (1/2, 1/2, 0)": [70, 75, 79, 80, 106, 107, 109, 118, 120, 126, 131, 140, 143, 147, 154, 202, 210, 218, 226, 227, 234, 235, 237, 245, 246, 251, 255, 261, 264, 274, 275, 276, 282, 283, 283, 292, 297, 298, 307, 320, 326, 342], "q = (1/2, 0, 1/2)": [80, 88, 96, 100, 107, 116, 118, 124, 128, 133, 138, 155, 163, 164, 183, 201, 207, 216, 221, 221, 222, 228, 234, 241, 241, 250, 253, 257, 258, 262, 268, 271, 277, 278, 285, 290, 291, 306, 308, 317, 323, 338], "q = (0, 0, 1) ≡ (1, 0, 0)": [84, 91, 91, 97, 97, 99, 105, 105, 110, 110, 137, 137, 146, 163, 163, 206, 215, 215, 217, 227, 230, 238, 238, 244, 244, 244, 251, 264, 264, 265, 276, 276, 276, 279, 288, 298, 301, 301, 316, 317, 317, 345]}, "dispersion_cm-1": {"(ζ, 0, 0)": {"ζ = 0": [0, 0, 0, 103, 111, 111, 115, 116, 127, 133, 138, 138, 151, 154, 154, 207, 215, 216, 221, 224, 227, 238, 241, 247, 250, 250, 254, 260, 266, 269, 274, 278, 284, 285, 288, 289, 290, 300, 308, 317, 317, 346], "ζ = 1/2*": [54, 55, 93, 98, 101, 107, 107, 112, 116, 127, 133, 137, 141, 149, 165, 205, 213, 217, 223, 230, 233, 236, 239, 242, 244, 250, 255, 258, 262, 267, 273, 278, 280, 282, 289, 295, 298, 303, 309, 314, 322, 345], "ζ = 1": [84, 91, 91, 97, 97, 99, 105, 105, 110, 110, 137, 137, 146, 163, 163, 206, 215, 215, 217, 227, 230, 238, 238, 244, 244, 244, 251, 264, 264, 265, 276, 276, 276, 279, 288, 298, 301, 301, 316, 317, 317, 345]}, "(ζ, ζ, 0)": {"ζ = 0": [0, 0, 0, 103, 111, 111, 115, 116, 127, 133, 138, 138, 151, 154, 154, 207, 215, 216, 221, 224, 227, 238, 241, 247, 250, 250, 254, 260, 266, 269, 274, 278, 284, 285, 288, 289, 290, 300, 308, 317, 317, 346], "ζ = 1/4*": [38, 42, 71, 96, 105, 109, 111, 116, 122, 128, 131, 138, 146, 153, 162, 204, 212, 218, 223, 229, 233, 234, 238, 241, 248, 253, 255, 260, 264, 269, 275, 278, 281, 285, 287, 290, 297, 299, 307, 318, 321, 344], "ζ = 1/2": [70, 75, 79, 80, 106, 107, 109, 118, 120, 126, 131, 140, 143, 147, 154, 202, 210, 218, 226, 227, 234, 235, 237, 245, 246, 251, 255, 261, 264, 274, 275, 276, 282, 283, 283, 292, 297, 298, 307, 320, 326, 342]}, "(0, 0, ζ)": {"ζ = 0": [0, 0, 0, 105, 111, 111, 115, 116, 127, 133, 138, 138, 151, 154, 154, 207, 215, 215, 221, 224, 230, 238, 238, 247, 247, 250, 251, 262, 266, 266, 278, 284, 285, 285, 285, 289, 289, 291, 317, 317, 317, 345], "ζ = 1/2*": [77, 77, 86, 100, 118, 118, 120, 129, 129, 132, 136, 154, 167, 173, 173, 199, 206, 216, 216, 219, 227, 229, 229, 239, 247, 247, 252, 260, 261, 264, 264, 276, 276, 280, 286, 286, 291, 306, 312, 316, 316, 341], "ζ = 1": [84, 91, 91, 97, 97, 99, 105, 105, 110, 110, 137, 137, 146, 163, 163, 206, 215, 215, 217, 227, 230, 238, 238, 244, 244, 244, 251, 264, 264, 265, 276, 276, 276, 279, 288, 298, 301, 301, 316, 317, 317, 345]}}, "density_of_states": {"bin_width_cm-1": 20, "percent_of_modes": [0, 0, 1, 2, 5, 10, 9, 5, 3, 0, 8, 12, 11, 12, 9, 7, 3, 1]}, "mean_frequency_cm-1": 212, "mean_frequency_by_element_cm-1": {"V": 241, "Co": 242, "Sb": 160}, "debye_temperature_of_the_mean_frequency_K": 407, "widest_gap_cm-1": 15, "branch_groups": [{"branches": 15, "range_cm-1": [0, 183], "kinetic_energy_percent": {"Sb": 72, "Co": 18}}, {"branches": 27, "range_cm-1": [198, 346], "kinetic_energy_percent": {"Co": 46, "V": 39, "Sb": 15}}], "zero_point_energy_meV_per_atom": 39.4, "vibrational_free_energy_meV_per_atom": {"50 K": 39, "100 K": 37, "200 K": 23, "298 K": -1, "600 K": -116, "1000 K": -328}, "vibrational_entropy_J_per_K_mol_atoms": {"50 K": 1.8, "100 K": 7.4, "200 K": 19.0, "298 K": 27.7, "600 K": 44.2, "1000 K": 56.8}, "isochoric_heat_capacity_J_per_K_mol_atoms": {"50 K": 4.4, "100 K": 12.5, "200 K": 20.3, "298 K": 22.7, "600 K": 24.3, "1000 K": 24.7}, "isochoric_specific_heat_at_298_K_J_per_g_K": 0.287, "mean_on_site_force_constant_N_per_m": {"V": 184, "Co": 220, "Sb": 216}, "rms_displacement_along_one_axis_at_298_K_Å": {"V": 0.065, "Co": 0.065, "Sb": 0.065}, "rms_displacement_along_one_axis_at_0_K_Å": {"V": 0.039, "Co": 0.037, "Sb": 0.032}, "rms_displacement_by_axis_at_298_K_Å": {"V": {"c": 0.064, "perpendicular to c": 0.065}, "Co": {"c": 0.064, "perpendicular to c": 0.065}, "Sb": {"c": 0.065, "perpendicular to c": 0.065}}}, "ground_state": {"method": "r²SCAN", "program": "dft", "energy_above_hull_meV_per_atom": 0, "magnetic_order": "none"}, "notes_on_the_results": {"notes": ["The zone's boundary is listed only where a wave doubles the cell. The softest mode there has 62% of its kinetic energy on Sb, 25% on Co and 13% on V. Co moves furthest.", "The remaining notes are on the crystal's structure and ground state.", "Without spin–orbit coupling, a narrow gap in r²SCAN of a compound of Sb, Te, Hg or Tl can be too wide as well as too narrow."]}, "run_times": {"this_property": ["r²SCAN single point (14 atoms, 256 k-points): 50 s on 4 vCPUs (AMD EPYC).", "r²SCAN single point, 96 runs: from 26 s (14 atoms, 256 k-points) to 3.0 min (28 atoms, 128 k-points) on 16 vCPUs (AMD EPYC), summing to 2.4 h.", "r²SCAN DFPT permittivity and Born charges with their ground state (14 atoms, 96 k-points, further k-points of its own for the field's response): 26 s on 16 vCPUs (AMD EPYC).", "phonopy, phonon spectrum and thermal properties from given force constants (14 atoms): 6 s on 4 vCPUs (AMD EPYC).", "phonopy, phonon density of states from given force constants (14 atoms): 4 s on 4 vCPUs (AMD EPYC).", "phonopy, phonon dispersion from given force constants (14 atoms): 2 s on 4 vCPUs (AMD EPYC).", "Together these used 38 vCPU-hours."]}}